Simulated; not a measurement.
{"formula": "Ti3AuC", "space_group": "P2_1/m", "property": "Bader charges", "method": {"name": "r²SCAN, with Bader's analysis of the density", "program": "our DFT code", "known_error": "In our tests on over 100 crystals, our DFT code's and VASP's mean charges of an element differed by 0.01 e in the median, and by about 0.3 e at most, in perchlorates, where our DFT code's match a calculation with all the electrons."}, "notes": ["Sites are numbered by element in the order of the structure's list, and are given only where an element's atoms differ by 0.05 e or more.", "A Bader charge is not an oxidation state: in a salt it's usually smaller, and in an alloy it also counts how the atoms share the space.", "Our own script averages the atoms' charges, and gives any maximum of the density on a bond between two like atoms of a non-metal or metalloid to those atoms.", "Electrons between the atoms, as in an electride, count as an atom's unless the density has a maximum there.", "The values leave out spin–orbit coupling."], "values": {"mean_charges_e": {"Ti": 1.23, "Au": -1.52, "C": -2.16}, "charges_of_unlike_sites_e": {"Ti1": 1.55, "Ti2": 0.91, "Ti3": 1.23}, "mean_basin_volumes_Å3": {"Ti": 11.3, "Au": 25.0, "C": 13.3}}, "structure": {"cell": {"a": 6.298, "b": 3.122, "c": 7.361, "beta": 91.96}, "sites": [["Ti", "2e", 0.0923, 0.25, 0.1499], ["Ti", "2e", 0.1572, 0.25, 0.5876], ["Ti", "2e", 0.6376, 0.25, 0.1201], ["Au", "2e", 0.6206, 0.25, 0.6548], ["C", "2e", 0.1376, 0.25, 0.869]], "relaxed_in": "r²SCAN", "starting_structure": "a calculated one from the Alexandria database"}, "ground_state": {"method": "r²SCAN", "program": "our DFT code", "energy_above_hull_meV_per_atom": 92, "magnetic_order": "none"}, "notes_on_the_results": {"notes": ["The remaining notes are on the crystal's structure and ground state.", "The crystal lies 92 meV per atom above another structure of this formula, one from Alexandria in space group Pm-3m."]}, "run_times": {"this_property": ["Our DFT code, r²SCAN single point with Bader charges (10 atoms, 600 k-points): 24 s on 16 vCPUs (Intel Xeon)."]}}